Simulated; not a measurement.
{"formula": "Sr2Sb2Se5", "space_group": "Ima2", "property": "Bader charges", "method": {"name": "r²SCAN+rVV10, with Bader's analysis of the density", "program": "our DFT code", "known_error": "In our tests on over 100 crystals, our DFT code's and VASP's mean charges of an element differed by 0.01 e in the median, and by about 0.3 e at most, in perchlorates, where our DFT code's match a calculation with all the electrons."}, "notes": ["Sites are numbered by element in the order of the structure's list, and are given only where an element's atoms differ by 0.05 e or more.", "A Bader charge is not an oxidation state: in a salt it's usually smaller, and in an alloy it also counts how the atoms share the space.", "Our own script averages the atoms' charges, and gives any maximum of the density on a bond between two like atoms of a non-metal or metalloid to those atoms.", "The values leave out spin–orbit coupling."], "caution": "The crystal's structure or ground state is in some doubt; see the notes after the results.", "values": {"mean_charges_e": {"Sr": 1.54, "Sb": 0.97, "Se": -1.0}, "charges_of_unlike_sites_e": {"Sb1": 1.01, "Sb2": 0.92, "Se1": -1.0, "Se2": -1.07, "Se3": -0.94}, "mean_basin_volumes_Å3": {"Sr": 21.0, "Sb": 26.0, "Se": 37.1}}, "structure": {"cell": {"a": 18.283, "b": 7.766, "c": 7.88}, "sites": [["Sr", "8c", 0.1104, 0.0041, 0], ["Sb", "4a", 0, 0, 0.4782], ["Sb", "4b", 0.25, 0.5045, 0.0569], ["Se", "4b", 0.25, 0.695, 0.4264], ["Se", "8c", 0.0295, 0.7288, 0.2125], ["Se", "8c", 0.1456, 0.1291, 0.3746]], "relaxed_in": "r²SCAN+rVV10", "starting_structure": "a calculated one from the Alexandria database"}, "ground_state": {"method": "r²SCAN+rVV10", "program": "our DFT code", "energy_above_hull_meV_per_atom": 122, "magnetic_order": "none"}, "notes_on_the_results": {"notes": ["The remaining notes are on the crystal's structure and ground state.", "In r²SCAN+rVV10, a gap as narrow as this crystal's is often half the real one, or less."]}, "run_times": {"this_property": ["Our DFT code, r²SCAN+rVV10 single point with Bader charges (18 atoms, 64 k-points): 33 s on 16 vCPUs (AMD EPYC)."]}}